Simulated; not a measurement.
{"reaction": "In(CH2tBu)Cl2 → InCl2 + CH2tBu", "what": "Loss of CH2tBu from dichloro(neopentyl)indium as a radical, in the gas", "ligands": {"CH2tBu": "neopentyl"}, "about": "Each species is calculated as one uncharged molecule in vacuum, in its lowest form found, whatever its form in a real solid, liquid or vapour. Molecules are chosen to fill series, and some have never been made.", "series": ["Loss of CH2tBu from M(CH2tBu)Cl2 as a radical, in the gas", "Loss of X from InCl2X as a radical, in the gas"], "method": {"program": "The DFT code, in Gaussian basis sets, with all electrons and scalar relativity (X2C).", "structures": "Shapes, conformers and spins were searched with the learned potential OrbMol-v2. The lowest few of each spin were then relaxed in PBE0-D3(BJ), which also gave the harmonic vibrations. That used x2c-TZVPPall on C and H, and the energies' basis on other atoms.", "energies": "Single points on those structures, each with a search for lower electronic states, in x2c-TZVPPall (quadruple zeta from K on) with added diffuse functions, and with no counterpoise correction. Open shells are unrestricted, and so is a singlet where that lowers it. Each species has the spin that is lowest in ωB97M-V, which is the main method. ωB97M(2) is a double hybrid.", "CCSD(T)": "On restricted Hartree–Fock orbitals, in x2c-TZVPPall, plus MP2's change on going to x2c-QZVPPall with added diffuse functions. Hf to Hg instead have cc-pwCVTZ-PP and cc-pwCVQZ-PP, with core potentials. The valence is correlated, with any shells just under it, and the rest is frozen. It isn't extrapolated to a complete basis.", "thermal_terms": "An ideal gas at 1 bar, of rigid rotors with PBE0-D3(BJ)'s unscaled harmonic vibrations. The entropy of modes under about 100 cm⁻¹ is damped by Grimme's formula. Only one conformer counts, so entropies and free energies of floppy molecules are rough. All the methods share these terms, and the spin–orbit shift.", "charges_and_bond_orders": "Intrinsic charges and spin populations come from the DFT code's own form of intrinsic atomic orbitals, and bond orders are Wiberg–Mayer indices in similar orbitals.", "spin_orbit_coupling": "Its shift is that of self-consistent two-component PBE0, in a triple-zeta basis with spin–orbit core potentials on heavy atoms. A light degenerate radical has its first-order lowering instead, and a free F, Cl or Br atom has its hydride's shift plus that lowering (an atom's from the DFT code's built-in PBE atom)."}, "check_against_measurements": "This reaction counts as unchecked, as the check had too few cases like it. On 36 measured main-group bond enthalpies (nearly all to H, halogens or alkyls, and none of them to Ga or In), ωB97M-V is off by a mean of 10 kJ/mol (3.1%), and passes the marks that were set beforehand.", "check_of_the_search": "Of 139 random reactions that were searched again, with 2.5 times the effort and other random starts, 0 of 263 species and 2 of 32 saddles came out over 4 kJ/mol lower. The largest fall in a barrier was 41 kJ/mol (13%). The reaction enthalpies moved by a mean of 0.1 kJ/mol (0.04%). That leaves out 1 whose repeat hadn't ended.", "products_less_reactants": {"enthalpy_at_298_K_kJ_per_mol": {"ωB97M-V": 262.3, "PBE0-D3(BJ)": 247.2, "r²SCAN-D4": 231.4, "ωB97M(2)": 265.6, "CCSD(T)": 262.8}, "agreement": "The 5 values agree on its sign. They span 34 kJ/mol, or 13% of ωB97M-V's.", "its_parts_kJ_per_mol": {"ωB97M-V electronic energy": 273.8, "spin–orbit shift": 0.2, "PBE0-D3(BJ) zero-point energy": -13.1, "heating to 298 K": 1.5}, "PBE0-D3(BJ)_entropy_at_298_K_J_per_mol_K": 193, "ωB97M-V_Gibbs_energy_at_1_bar_kJ_per_mol": {"298 K": 205, "500 K": 163, "700 K": 121}, "D3(BJ)_dispersion's_part_of_PBE0's_value_kJ_per_mol": 14.5}, "the_broken_bond_in_PBE0-D3(BJ)": {"ligand": "CH2tBu", "distances_Å": {"In–C": 2.145}, "bond_order": 0.86, "relaxed_force_constant_N_per_m": 188, "ligand's_intrinsic_charge_e": -0.18, "ligand's_Bader_charge_e": -0.22, "electronic_energy_to_part_the_unrelaxed_fragments_kJ_per_mol": 287, "their_relaxation_afterwards_kJ_per_mol": {"the rest": -3, "the ligand": -27}}, "ceilings_on_the_rate": {"method": "A rough ceiling, as no path was searched: the equilibrium constant, times the rate at which the two products would rejoin if every collision of hard spheres 5 Å across did so, and at most kT/h. A barrier to rejoining, a change of spin or the need to line up makes the real rate lower, perhaps by powers of ten. It's the forward rate alone, in the high-pressure limit, so a small molecule at a reactor's pressure can be far slower, and a surface far faster. The rates aren't checked against measurements, and an error of 10 kJ/mol changes one 8-fold at 300 °C. The methods share their entropies, whose error can be tenfold too, and isn't in the spread.", "200 °C": {"log10_of_the_rate_per_s": {"ωB97M-V": -8.9, "PBE0-D3(BJ)": -7.2, "r²SCAN-D4": -5.5, "ωB97M(2)": -9.2, "CCSD(T)": -8.9}, "spread_across_methods_in_powers_of_ten": 3.8, "in_ωB97M-V": {"set_by": "the products' parting", "ΔH_kJ_per_mol": 261, "log10_of_the_prefactor_of_exp(−ΔH/RT)_per_s": 20.0}}, "300 °C": {"log10_of_the_rate_per_s": {"ωB97M-V": -3.8, "PBE0-D3(BJ)": -2.4, "r²SCAN-D4": -1.0, "ωB97M(2)": -4.1, "CCSD(T)": -3.8}, "spread_across_methods_in_powers_of_ten": 3.1, "in_ωB97M-V": {"set_by": "the products' parting", "ΔH_kJ_per_mol": 261, "log10_of_the_prefactor_of_exp(−ΔH/RT)_per_s": 20.0}}, "400 °C": {"log10_of_the_rate_per_s": {"ωB97M-V": -0.2, "PBE0-D3(BJ)": 1.0, "r²SCAN-D4": 2.2, "ωB97M(2)": -0.5, "CCSD(T)": -0.2}, "spread_across_methods_in_powers_of_ten": 2.7, "in_ωB97M-V": {"set_by": "the products' parting", "ΔH_kJ_per_mol": 260, "log10_of_the_prefactor_of_exp(−ΔH/RT)_per_s": 19.9}}}, "species": [{"species": "In(CH2tBu)Cl2", "name": "dichloro(neopentyl)indium", "formula": "C5H11Cl2In", "spin": "singlet", "starts_relaxed": {"by the learned potential": 32, "by DFT, until clearly higher": 3}, "in_PBE0-D3(BJ)": {"bonds_to_the_centre": [{"ligand": "CH2tBu", "count": 1, "distances_Å": {"In–C": 2.145}, "bond_order": 0.86, "relaxed_force_constant_N_per_m": 188, "ligand's_intrinsic_charge_e": -0.18}, {"ligand": "Cl", "count": 2, "distances_Å": {"In–Cl": 2.333}, "bond_order": 0.87, "relaxed_force_constant_N_per_m": 195, "ligand's_intrinsic_charge_e": -0.39}], "angles_degrees": {"C–In–Cl": [122, 128], "Cl–In–Cl": [110]}, "centre's_charge_e": {"intrinsic": 0.95, "Bader": 1.43}, "dipole_moment_D": 4.52, "highest_filled_level_eV": -8.09, "orbital_gap_eV": 6.51, "zero_point_energy_kJ_per_mol": 396.9, "entropy_at_298_K_J_per_mol_K": 458, "strongest_harmonic_infrared_bands_[cm⁻¹,km/mol]": [[355, 121], [1274, 26], [3032, 43], [3106, 42], [3121, 100]], "atoms_Å": "In 0.000 0.000 0.000; C 0.216 -0.892 3.340; C -0.592 -1.838 2.457; C -2.050 -1.391 2.422; C -0.513 -3.254 3.032; C -0.012 -1.873 1.045; H 0.145 0.142 2.989; H 1.271 -1.177 3.360; H -0.154 -0.910 4.367; H -2.490 -1.425 3.420; H -2.644 -2.040 1.773; H -2.144 -0.362 2.061; H -1.085 -3.958 2.423; H -0.919 -3.281 4.047; H 0.521 -3.604 3.073; H 1.029 -2.208 1.047; H -0.567 -2.559 0.400; Cl -0.767 2.065 0.766; Cl 0.834 0.214 -2.167"}}, {"species": "InCl2", "name": "indium dichloride", "formula": "Cl2In", "spin": "doublet", "⟨S²⟩_in_ωB97M-V": 0.755, "starts_relaxed": {"by the learned potential": 8, "by DFT, until clearly higher": 3}, "in_PBE0-D3(BJ)": {"bonds_to_the_centre": [{"ligand": "Cl", "count": 2, "distances_Å": {"In–Cl": 2.352}, "bond_order": 0.95, "relaxed_force_constant_N_per_m": 178, "ligand's_intrinsic_charge_e": -0.36}], "angles_degrees": {"Cl–In–Cl": [119]}, "centre's_charge_e": {"intrinsic": 0.72, "Bader": 1.12}, "centre's_intrinsic_spin_population": 0.67, "dipole_moment_D": 2.57, "highest_filled_level_eV": -7.11, "orbital_gap_eV": 2.65, "zero_point_energy_kJ_per_mol": 4.5, "entropy_at_298_K_J_per_mol_K": 312, "strongest_harmonic_infrared_bands_[cm⁻¹,km/mol]": [[320, 19], [349, 82]], "atoms_Å": "In 0.000 0.000 0.000; Cl -2.211 -0.617 0.513; Cl 1.285 -1.389 -1.397"}}, {"species": "CH2tBu", "name": "neopentyl radical", "formula": "C5H11", "smiles": "[CH2]C(C)(C)C", "spin": "doublet", "⟨S²⟩_in_ωB97M-V": 0.753}], "run_times": ["search over shapes, conformers and spins, with the learned potential OrbMol-v2, 3 runs (3 to 19 atoms): 12 to 105 s each on 4 vCPUs (AMD EPYC).", "PBE0-D3(BJ) relaxations and vibrations, in the DFT code (19 atoms): 446 s on 8 vCPUs (AMD EPYC).", "single points in four functionals, with PBE0's charges and bond orders, in the DFT code (19 atoms): 162 s on 8 vCPUs (AMD EPYC).", "PBE0-D3(BJ) relaxations and vibrations, in the DFT code, 2 runs (3 to 16 atoms): 80 to 102 s each on 4 vCPUs (AMD EPYC).", "single points in four functionals, with PBE0's charges and bond orders, in the DFT code, 2 runs (3 to 16 atoms): 43 to 75 s each on 4 vCPUs (AMD EPYC).", "PBE0 single points without and with spin–orbit coupling, in the DFT code (19 atoms): 21 s on 8 vCPUs (AMD EPYC).", "CCSD(T) in a triple-zeta basis, and MP2 in a quadruple-zeta one, in the DFT code (19 atoms): 376 s on 32 vCPUs (AMD EPYC).", "PBE0 single points without and with spin–orbit coupling, in the DFT code, 2 runs (3 to 16 atoms): 23 to 36 s each on 4 vCPUs (AMD EPYC).", "CCSD(T) in a triple-zeta basis, and MP2 in a quadruple-zeta one, in the DFT code (3 atoms): 14 s on 8 vCPUs (AMD EPYC).", "CCSD(T) in a triple-zeta basis, and MP2 in a quadruple-zeta one, in the DFT code (16 atoms): 175 s on 16 vCPUs (AMD EPYC).", "PBE0-D3(BJ) single points of the two unrelaxed fragments, in the DFT code (3 atoms): 9 s on 8 vCPUs (AMD EPYC)."]}